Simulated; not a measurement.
{"formula": "Ti3B2", "space_group": "P4/mbm", "property": "surface energy and work function", "of": {"face": "(0 0 1)", "terminations": ["2 Ti, with TiB2 at 1.62 Å beneath it as cut", "TiB2, with 2 Ti at 1.62 Å beneath it as cut"]}, "method": {"name": "r²SCAN on a slab", "program": "dft", "known_error": "In our r²SCAN tests on four faces of Fe and Ni, work functions were 0.25 to 1.0 eV too low, and Fe's mean surface energy matched measurement; other magnets' are untested."}, "notes": ["The surface stress is rough: in our test on one face of a metal, it went from 0.8 to 1.9 N/m with the mesh and the thickness.", "The moments are sizes, for each element's outermost atoms, however deep those lie. Each is within a sphere whose radius is about 0.4 of its atom's shortest bond, so a change in that bond at the face changes the value by that alone.", "The cut breaks 38.3 Ti–Ti (2.75 to 3.23 Å) and 32.8 Ti–B (2.40 to 2.47 Å) bonds per nm², for the two new faces together.", "The slab's two sides differ, so its energy and stress are their means, and any pair of numbers is in the order of the terminations.", "The slab is bare and stoichiometric. A learned potential (PET-OMat) chose its cut and starting positions, from which r²SCAN relaxed it, with its middle held. A reconstruction may have been missed, and no other thickness was tried.", "The remaining notes are on the crystal's structure and ground state.", "r²SCAN can give a metal moments that are too large, or that the real one lacks, and can choose the wrong order."], "caution": "Some of these results are doubtful; see the notes after them.", "structure": {"cell": {"a": 6.048, "c": 3.235}, "sites": [["Ti", "2a", 0, 0, 0], ["Ti", "4h", 0.1791, 0.6791, 0.5], ["B", "4g", 0.3968, 0.8968, 0]], "relaxed_in": "r²SCAN", "starting_structure": "a calculated one from the Open Quantum Materials Database", "slab": {"atoms": 40, "thickness_A": 12.9, "surface_cell": {"a": 6.05, "b": 6.05, "gamma": 90.0}}}, "values": {"mean_surface_energy_J_per_m2": 2.68, "work_function_eV": [3.85, 3.29], "mean_tensile_surface_stress_averaged_over_directions_N_per_m": 3.1, "outer_atoms_move_out_from_slab_middle_A": [{"Ti": -0.11}, {"Ti": 0.17, "B": -0.19}], "moment_within_spheres_of_topmost_atoms_μB": [{"Ti": 0.58}, {"Ti": 0.32}], "their_moment_within_spheres_in_the_crystal_μB": [{"Ti": 0.0}, {"Ti": 0.87}]}, "ground_state": {"method": "r²SCAN", "program": "dft", "energy_above_hull_meV_per_atom": 77, "magnetic_order": "antiferromagnetic"}, "notes_on_the_results": {"notes": ["Those differ slightly, which adds to the error of any difference between the runs, and can by itself fail a check.", "The final run lies 0.08 J/m² below the end of the relaxation, so it may be in another state of its spins or orbitals, in which the atoms weren't relaxed.", "The slab was started in the crystal's magnetic order, and no other was tried, but the spins of some Ti atoms near a face turned over.", "The final run leaves forces of up to 0.10 eV/Å, so the moves are rough."]}, "run_times": {"this_property": ["The learned potential PET-OMat, first guess at the structure, which DFT may not use (20 atoms): 8 s on 4 vCPUs (Intel Xeon).", "The learned potential PET-OMat, screening and relaxations of candidate slabs, 5 runs: from 30 s (at most 96 atoms, 1 face) to 2.9 min (at most 96 atoms, 8 faces) on 16 vCPUs, summing to 7.2 min.", "r²SCAN relaxation in a fixed cell, 4 runs (spin-polarised, cell with vacuum, 5 steps): from 77 s (40 atoms, 36 k-points) to 3.3 min (60 atoms, 30 k-points) on 16 vCPUs, summing to 8.5 min.", "r²SCAN single point, 7 runs (spin-polarised): from 25 s (20 atoms, 891 k-points) to 2.6 min (60 atoms, 63 k-points, cell with vacuum) on 16 vCPUs, summing to 9.3 min.", "r²SCAN relaxation in a fixed cell (40 atoms, 36 k-points, spin-polarised, cell with vacuum, 5 steps): 8.3 min on 16 vCPUs (AMD EPYC).", "Together these used 8.9 vCPU-hours.", "These runs were for 4 cuts of its faces together."]}}